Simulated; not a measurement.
{"formula": "Ti5In2Bi", "space_group": "I4/mmm", "property": "relaxed structure and formation energy", "method": {"name": "r²SCAN", "program": "our DFT code", "known_error": "On alloys and other crystals with few anions or none in our tests, it missed measured formation enthalpies by 0.05 eV per atom and volumes by 1.5% on average. Its competing phases and elements may have used any of our builds. Put on one zero, their energies agreed within 0.13 meV per atom in nine of ten, but about one magnetic run in fifty ended in another state."}, "notes": ["A learned potential took the relaxation's first steps, and DFT finished it. No distortion of lower symmetry was looked for, except any that an order of spins or orbitals brings, so the crystal may be unstable against one.", "The values with spin–orbit coupling rest on a further run, with no atom moved and the spins started along c. All the others leave it out. In our tests on six compounds, our DFT code and VASP differed by 0.01 eV per atom on average in the coupling's effect on the formation energy.", "The hull is built from a list of measured and predicted phases of these elements, in the same method. Most of those were relaxed by a learned potential and then loosely by DFT, which in a few left the potential's cell as it was.", "In our tests the cohesive energies of 22 transition metals missed by 0.4 eV per atom on average, and a compound carries its elements' errors in proportion.", "Without spin–orbit coupling, which lowers free atoms of Tl, Pb, Bi and Po, the cohesive energy is too high.", "The states at the Fermi level are averaged over about 0.1 eV.", "A label such as Ti1 counts that element's sites, in the structure's order.", "The formation energy is relative to ω-Ti (lower in r²SCAN than its usual form), tetragonal In and rhombohedral Bi.", "Our list of phases has no other structure of this formula, so none was compared."], "caution": "Some of these results are doubtful; see the notes after them.", "values": {"formation_energy_eV_per_atom": -0.208, "energy_above_hull_meV_per_atom": 36, "cohesive_energy_eV_per_atom": 4.02, "band_gap_eV": 0.0, "states_at_fermi_level_per_eV_per_atom": 0.64, "unenhanced_sommerfeld_coefficient_mJ_per_K2_per_mol_of_atoms": 1.51, "density_g_per_cm3": 7.42, "volume_Å3_per_atom": 18.96, "magnetic_order": "antiferromagnetic", "kind_of_order_is_decided_in_this_method": true, "net_moment_μB_per_formula_unit": 0.0, "formation_energy_with_spin_orbit_eV_per_atom": -0.193, "band_gap_with_spin_orbit_eV": 0.0, "states_at_fermi_level_with_spin_orbit_per_eV_per_atom": 0.64, "dimensions_of_bonding": 3, "is_polar": false, "nearest_neighbours_Å": {"In–In": 2.97, "Ti–Bi": 2.97, "Ti–Ti": 2.97}, "neighbours": {"Ti1": "4 Bi at 2.97 Å and 8 Ti at 2.99 Å [cuboctahedron]", "Ti2": "6 Ti (4 at 2.97 and 2 at 2.99 Å), 2 Bi at 2.99 Å and 4 In (2 at 3.01 and 2 at 3.04 Å) [cuboctahedron]", "In": "4 In at 2.97 Å and 8 Ti (4 at 3.01 and 4 at 3.04 Å) [cuboctahedron]", "Bi": "12 Ti (4 at 2.97 and 8 at 2.99 Å) [cuboctahedron]"}, "lowest_mixture_of_other_formulas": [{"formula": "Ti2Bi", "space_group": "I4/mmm", "share_of_atoms": 0.375, "formation_energy_eV_per_atom": -0.248, "structure_is_from": "the Materials Project"}, {"formula": "Ti2In", "space_group": "I4/mmm", "share_of_atoms": 0.375, "formation_energy_eV_per_atom": -0.227, "structure_is_from": "OQMD"}, {"formula": "TiIn", "space_group": "P4/mmm", "share_of_atoms": 0.25, "formation_energy_eV_per_atom": -0.263, "structure_is_from": "the Materials Project"}], "energy_above_that_mixture_meV_per_atom": 36}, "structure": {"cell": {"a": 4.195, "c": 17.24}, "sites": [["Ti", "2a", 0, 0, 0], ["Ti", "8g", 0, 0.5, 0.1236], ["In", "4e", 0, 0, 0.2485], ["Bi", "2b", 0, 0, 0.5]], "relaxed_in": "r²SCAN", "before_relaxation": {"source": "a calculated one from the Alexandria database", "space_group": "I4/mmm", "cell": {"a": 4.234, "c": 16.948}, "sites": [["Ti", "2a", 0, 0, 0], ["Ti", "8g", 0, 0.5, 0.1227], ["In", "4e", 0, 0, 0.2487], ["Bi", "2b", 0, 0, 0.5]]}}, "notes_on_the_results": {"notes": ["Only some starts reach its moments, and DFT often gives such a metal moments that the real one lacks, so this one's may not be real."]}, "run_times": {"relaxation_and_ground_state": ["The learned potential PET-MAD, first guess at the structure, which DFT may not use (8 atoms): 13 s on 4 vCPUs (AMD EPYC).", "Our DFT code, r²SCAN single point, 18 runs (8 atoms): from 9 s (400 k-points, light settings) to 60 s (400 k-points, spin-polarised, light settings) on 4 vCPUs (AMD EPYC), summing to 6.8 min.", "Our DFT code, r²SCAN single point, 13 runs (16 atoms, spin-polarised): from 11 s (196 k-points, light settings) to 31 s (288 k-points) on 16 vCPUs (AMD EPYC), summing to 4.0 min.", "Our DFT code, r²SCAN relaxation, 7 runs (spin-polarised): from 10 s (8 atoms, 243 k-points, 5 steps) to 43 s (16 atoms, 160 k-points, 5 steps) on 16 vCPUs (AMD EPYC), summing to 2.4 min.", "Our DFT code, r²SCAN single point with band energies (16 atoms, 288 k-points, bands at 148 k-points, spin-polarised): 61 s on 16 vCPUs (AMD EPYC).", "Our DFT code, r²SCAN single point with density of states (16 atoms, 75 k-points, 600-point k-mesh for the density of states, spin-polarised): 31 s on 16 vCPUs (AMD EPYC).", "Our DFT code, r²SCAN+SOC single point with density of states (16 atoms, 75 k-points, 600-point k-mesh for the density of states): 1.8 min on 16 vCPUs (AMD EPYC).", "Together these used 3.1 vCPU-hours."]}}